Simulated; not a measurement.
{"formula": "Zr3Sn2Se8", "space_group": "C2/m", "property": "effective masses", "method": {"name": "r²SCAN+rVV10 without spin–orbit coupling or phonons, as the bare bands' conductivity masses, averaged over each edge's carriers at 300 K", "program": "The DFT code and BoltzTraP2 26.3.1", "known_error": "In our tests against HSE06 with spin–orbit coupling, r²SCAN's mean masses were 8% off for the electrons of 12 semiconductors and 13% off for the holes of nine, which were mostly too light."}, "notes": ["A carrier's mass is the harmonic mean over directions.", "The distance to the next band is the least at one k-point, among the states within 0.1 eV of the edge.", "Spin–orbit coupling on its heavy atoms can change the masses markedly.", "Coordinates of k are in the reciprocal axes of the conventional cell."], "caution": "The crystal's structure or ground state is in some doubt; see the notes after the results.", "structure": {"cell": {"a": 14.494, "b": 7.68, "c": 6.749, "beta": 107.25}, "sites": [["Zr", "2a", 0, 0, 0], ["Zr", "4h", 0, 0.2623, 0.5], ["Sn", "4i", 0.2513, 0, 0.8341], ["Se", "4i", 0.1093, 0, 0.3982], ["Se", "4i", 0.3835, 0, 0.5614], ["Se", "8j", 0.1119, 0.2426, 0.9013]], "relaxed_in": "r²SCAN+rVV10", "starting_structure": "a calculated one from the Alexandria database"}, "values": {"electron_mass_mₑ": 0.46, "electron_masses_by_direction_mₑ": {"at 14° from a": 0.28, "along b": 0.37, "at 14° from the normal to the ab plane": 3.8}, "electron_density_of_states_mass_mₑ": 0.69, "effective_density_of_conduction_states_at_300_K_per_cm3": 1.4e+19, "conduction_bottom_at": "Γ", "distance_to_the_next_conduction_band_eV": 0.33, "hole_mass_mₑ": 0.46, "hole_masses_by_direction_mₑ": {"at 8° from c": 0.31, "at 8° from the normal to the bc plane": 0.45, "along b": 0.93}, "hole_density_of_states_mass_mₑ": 0.74, "effective_density_of_valence_states_at_300_K_per_cm3": 1.6e+19, "valence_top_at": "near k = (1, 0.33, 0)", "distance_to_the_next_valence_band_eV": 0.55}, "ground_state": {"method": "r²SCAN+rVV10", "program": "dft", "energy_above_hull_meV_per_atom": 82, "magnetic_order": "none"}, "notes_on_the_results": {"notes": ["The remaining notes are on the crystal's structure and ground state.", "At its size, the gap in r²SCAN+rVV10 is typically 20 to 40% too narrow, by our tests, and can be under half the real one."]}, "run_times": {"this_property": ["r²SCAN+rVV10 single point with band energies, 6 runs (13 atoms, 72 k-points): from 9 s (bands at 46 k-points) to 28 s (bands at 320 k-points) on 16 vCPUs (AMD EPYC), summing to 1.9 min.", "r²SCAN+rVV10 single point with band energies (13 atoms, 72 k-points, bands at 1 k-point): 14 s on 4 vCPUs (Intel Xeon).", "BoltzTraP2, band interpolation and Boltzmann transport (13 atoms, 5 bands, 830 irreducible k-points): 28 s on 4 vCPUs (AMD EPYC).", "Together these used 33 vCPU-minutes."]}}